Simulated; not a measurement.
{"formula": "C16H14CdN6", "space_group": "P2_1/c", "property": "electric field gradients and quadrupole couplings", "method": {"name": "r²SCAN+rVV10", "program": "dft", "known_error": "In our tests on 74 crystals, 83 quadrupole couplings of various elements lay typically 10% from the measured ones, and within 25% four times in five, though small ones can be far off."}, "notes": ["The gradients are for atoms at rest. Vzz is the tensor's principal value of largest size. A coupling is the size of eQVzz/h, for the isotope's tabulated quadrupole moment Q (Stone, IAEA, INDC(NDS)-0833, 2021). A site's number counts its element's sites in the structure's order.", "Our tests had no ²H, and no ¹⁴N in a molecule. Where water or a CH₃, NH₃ or NH₄ group turns, a measured coupling is an average, and can be far smaller.", "The remaining notes are on the crystal's structure and ground state.", "The gap in r²SCAN+rVV10 is typically 20 to 30% too narrow, by our tests."], "values": {"sites": {"Cd": {"Vzz_1e21_V_per_m2": 10.0, "asymmetry": 0.2}, "C1": {"Vzz_1e21_V_per_m2": -1.47, "asymmetry": 0.29}, "C2": {"Vzz_1e21_V_per_m2": 3.31, "asymmetry": 0.69}, "C3": {"Vzz_1e21_V_per_m2": -1.72, "asymmetry": 0.19}, "C4": {"Vzz_1e21_V_per_m2": -1.61, "asymmetry": 0.02}, "C5": {"Vzz_1e21_V_per_m2": 3.06, "asymmetry": 0.09}, "C6": {"Vzz_1e21_V_per_m2": 3.14, "asymmetry": 0.68}, "C7": {"Vzz_1e21_V_per_m2": 3.28, "asymmetry": 0.38}, "C8": {"Vzz_1e21_V_per_m2": 2.9, "asymmetry": 0.1}, "N1": {"Vzz_1e21_V_per_m2": -5.42, "asymmetry": 0.37, "Vzz_axis": "at 51° to its shortest bond (to C)", "isotope": "14N", "quadrupole_coupling_size_MHz": 2.68, "highest_NQR_line_MHz": 2.26}, "N2": {"Vzz_1e21_V_per_m2": -5.42, "asymmetry": 0.38, "Vzz_axis": "at 50° to its shortest bond (to C)", "isotope": "14N", "quadrupole_coupling_size_MHz": 2.68, "highest_NQR_line_MHz": 2.27}, "N3": {"Vzz_1e21_V_per_m2": -8.22, "asymmetry": 0.3, "Vzz_axis": "at 58° to its shortest bond (to C)", "isotope": "14N", "quadrupole_coupling_size_MHz": 4.06, "highest_NQR_line_MHz": 3.35}, "H1": {"Vzz_1e21_V_per_m2": 2.9, "asymmetry": 0.09, "isotope": "2H", "quadrupole_coupling_size_MHz": 0.2, "highest_NQR_line_MHz": 0.155}, "H2": {"Vzz_1e21_V_per_m2": 2.76, "asymmetry": 0.06, "isotope": "2H", "quadrupole_coupling_size_MHz": 0.191, "highest_NQR_line_MHz": 0.146}, "H3": {"Vzz_1e21_V_per_m2": 3.03, "asymmetry": 0.09, "isotope": "2H", "quadrupole_coupling_size_MHz": 0.209, "highest_NQR_line_MHz": 0.162}, "H4": {"Vzz_1e21_V_per_m2": 2.99, "asymmetry": 0.08, "isotope": "2H", "quadrupole_coupling_size_MHz": 0.206, "highest_NQR_line_MHz": 0.159}, "H5": {"Vzz_1e21_V_per_m2": 2.83, "asymmetry": 0.07, "isotope": "2H", "quadrupole_coupling_size_MHz": 0.195, "highest_NQR_line_MHz": 0.15}, "H6": {"Vzz_1e21_V_per_m2": 2.78, "asymmetry": 0.07, "isotope": "2H", "quadrupole_coupling_size_MHz": 0.192, "highest_NQR_line_MHz": 0.147}, "H7": {"Vzz_1e21_V_per_m2": 2.79, "asymmetry": 0.08, "isotope": "2H", "quadrupole_coupling_size_MHz": 0.193, "highest_NQR_line_MHz": 0.149}}}, "structure": {"cell": {"a": 9.044, "b": 7.949, "c": 10.109, "beta": 91.12}, "sites": [["Cd", "2a", 0, 0, 0], ["C", "4e", 0.0493, 0.1902, 0.7107], ["C", "4e", 0.2104, 0.6651, 0.0881], ["C", "4e", 0.2212, 0.2389, 0.3491], ["C", "4e", 0.2221, 0.1284, 0.2441], ["C", "4e", 0.3204, 0.5439, 0.0864], ["C", "4e", 0.3284, 0.6747, 0.435], ["C", "4e", 0.4409, 0.564, 0.0034], ["C", "4e", 0.4429, 0.7104, 0.9263], ["N", "4e", 0.111, 0.1455, 0.8274], ["N", "4e", 0.1119, 0.1743, 0.1561], ["N", "4e", 0.2129, 0.6956, 0.5141], ["H", "4e", 0.0426, 0.623, 0.8343], ["H", "4e", 0.1158, 0.6494, 0.1512], ["H", "4e", 0.2887, 0.2426, 0.4381], ["H", "4e", 0.2911, 0.0199, 0.227], ["H", "4e", 0.3084, 0.0656, 0.6488], ["H", "4e", 0.3274, 0.561, 0.3756], ["H", "4e", 0.4682, 0.2369, 0.641]], "relaxed_in": "r²SCAN+rVV10", "starting_structure": "a measured one from the Crystallography Open Database"}, "ground_state": {"method": "r²SCAN+rVV10", "program": "dft", "energy_above_hull_meV_per_atom": 181, "magnetic_order": "none"}, "notes_on_the_results": {"notes": ["By Löwdin's projections, N1's p orbital along the axis of Vzz holds 1.56 electrons, and the two across it 1.24 each on average; N2's p orbital along the axis of Vzz holds 1.56 electrons, and the two across it 1.23 each on average; N3's p orbital along the axis of Vzz holds 1.61 electrons, and the two across it 1.17 each on average. These counts move charge from anions to cations, so they compare only between sites with like neighbours, and to about 0.03 electron. In our tests such counts followed large changes of a gradient, but not always those of about 10%."]}, "run_times": {"this_property": ["r²SCAN+rVV10 single point with electric field gradients (74 atoms, 54 k-points): 33 s on 16 vCPUs (AMD EPYC).", "r²SCAN+rVV10 single point (74 atoms, 54 k-points): 39 s on 16 vCPUs (AMD EPYC).", "Together these used 19 vCPU-minutes."]}}